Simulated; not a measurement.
{"formula": "BaB2O4", "space_group": "R-3c", "property": "surface energy and band edges", "of": {"face": "(0 0 0 1)", "termination": "half a plane of Ba, with B3O6 at 1.80 Å beneath it as cut"}, "method": {"name": "r²SCAN on a slab", "program": "dft"}, "notes": ["The cut leaves half of one plane on each side, and a face that ends in a whole plane can have very different values.", "The cut breaks 6.6 Ba–O (2.68 Å) bonds per nm², for the two new faces together.", "The slab is bare and stoichiometric. A learned potential (PET-OMat) chose its cut and starting positions, from which r²SCAN relaxed it, with its middle held.", "The remaining notes are on the crystal's structure and ground state.", "A real form can lie above another if it is made at high pressure or temperature. DFT can also misrank two forms, as r²SCAN puts rutile above anatase, and hcp Co above bcc.", "The gap in r²SCAN is typically 20 to 30% too narrow, by our tests."], "caution": "Some of these results are doubtful; see the notes after them.", "values": {"surface_energy_J_per_m2": null, "ionisation_energy_eV": null, "electron_affinity_eV": null}, "structure": {"cell": {"a": 7.247, "c": 39.425}, "sites": [["Ba", "6a", 0, 0, 0.25], ["Ba", "12c", 0, 0, 0.1506], ["B", "36f", 0.0347, 0.2115, 0.4621], ["O", "36f", 0.0098, 0.2704, 0.7974], ["O", "36f", 0.0333, 0.2051, 0.5388]], "relaxed_in": "r²SCAN", "starting_structure": "a measured one from the Crystallography Open Database", "slab": {"atoms": 168, "thickness_A": 26.3, "surface_cell": {"a": 7.25, "b": 12.55, "gamma": 90.0}}}, "ground_state": {"method": "r²SCAN", "program": "dft", "energy_above_hull_meV_per_atom": 8, "magnetic_order": "none"}, "notes_on_the_results": {"notes": ["More than 3.5 Å below the face, neighbouring atoms move 0.6 Å against each other as the slab relaxes, so it may no longer be a piece of this crystal. So its figures are unreliable, and none is given as a value.", "The remaining notes are on the crystal's structure and ground state.", "The crystal lies 8 meV per atom above another structure of this formula, one from our own calculations in space group P2_1/c."], "on_the_method": {"known_error": "None applies, since it gives no value."}}, "run_times": {"this_property": ["The learned potential PET-OMat, first guess at the structure, which DFT may not use (42 atoms): 11 s on 4 vCPUs (Intel Xeon).", "The learned potential PET-OMat, screening and relaxations of candidate slabs, 4 runs: from 4.4 min (at most 128 atoms, 1 face) to 15 min (at most 200 atoms, 4 faces) on 16 vCPUs, summing to 39 min.", "r²SCAN relaxation in a fixed cell, 8 runs (cell with vacuum): from 19 s (42 atoms, 9 k-points, 6 steps) to 4.5 min (210 atoms, 3 k-points, 8 steps) on 16 vCPUs (Intel Xeon), summing to 18 min.", "r²SCAN single point, 10 runs: from 28 s (84 atoms, 12 k-points) to 2.8 min (210 atoms, 3 k-points, cell with vacuum) on 16 vCPUs, summing to 12 min.", "r²SCAN single point, 5 runs (42 atoms): from 40 s (4 k-points, cell with vacuum) to 80 s (18 k-points) on 4 vCPUs (Intel Xeon), summing to 4.8 min.", "r²SCAN single point with band energies, 4 runs (cell with vacuum): from 42 s (84 atoms, 9 k-points, bands at 8 k-points) to 7.5 min (252 atoms, 3 k-points, bands at 10 k-points) on 16 vCPUs, summing to 17 min.", "r²SCAN single point with band energies (42 atoms, 16 k-points, bands at 1 k-point): 28 s on 4 vCPUs (Intel Xeon).", "HSE06 single point with band energies (42 atoms, 16 k-points, bands at 1 k-point): 48 s on 16 vCPUs (Intel Xeon).", "HSE06 single point, 3 runs (cell with vacuum): from 33 s (42 atoms, 4 k-points) to 9.7 min (168 atoms, 2 k-points) on 16 vCPUs (Intel Xeon), summing to 15 min.", "Together these used 27 vCPU-hours.", "These runs were for 4 cuts of its faces together."]}}